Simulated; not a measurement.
{"series": "Splitting the dimer of MH2(SMe), in the gas", "what_changes": "the central atom, M", "about": "These values are gathered from the members' own records, and the series may have further members that aren't given here. A pair of members is compared in the methods that have both. The methods disagree on it if two put it in opposite orders, each by more than any stated margin, and it's otherwise too close to tell if one is within that margin. Signs are counted likewise. A percentage is null where the mean size is within the margin. Agreement between methods doesn't show that they're right.", "quantities": [{"quantity": "the reaction's enthalpy at 298 K, in kJ/mol", "methods_and_checks": ["Single points, in Gaussian bases, on PBE0-D3(BJ) structures, with shared vibrational and spin–orbit terms. CCSD(T) is in a triple-zeta basis, with MP2's correction to quadruple zeta. A member may never have been made. The check that follows covers only the members that are marked as within it. On 20 measured enthalpies of splitting dimers (halides of Li, Na, K, Al, Ga, In, Sn and Fe, and Al2Me6), ωB97M-V is off by a mean of 5 kJ/mol (3.1%), and passes the marks that were set beforehand."], "members": [{"member": "BH2(SMe)", "note": "The dimer is bridged by 2 SMe.", "ωB97M-V": 82.0, "PBE0-D3(BJ)": 103.5, "r²SCAN-D4": 89.0, "ωB97M(2)": 81.5, "CCSD(T)": 79.6}, {"member": "AlH2(SMe)", "note": "The dimer is bridged by 2 SMe.", "ωB97M-V": 180.6, "PBE0-D3(BJ)": 193.9, "r²SCAN-D4": 188.8, "ωB97M(2)": 179.6, "CCSD(T)": 179.8}, {"member": "GaH2(SMe)", "note": "The dimer is bridged by 2 SMe.", "ωB97M-V": 142.2, "PBE0-D3(BJ)": 151.6, "r²SCAN-D4": 149.7, "ωB97M(2)": 146.5, "CCSD(T)": 146.4}, {"member": "InH2(SMe)", "note": "The dimer is bridged by 2 SMe.", "ωB97M-V": 159.3, "PBE0-D3(BJ)": 162.0, "r²SCAN-D4": 161.7, "ωB97M(2)": 163.6, "CCSD(T)": 160.7}], "agreement": {"margin": 4.0, "all methods": {"on_each_member's_sign": {"agree": 4, "disagree": 0}, "on_each_pair's_order": {"agree": 6, "disagree": 0}}, "PBE0-D3(BJ) against ωB97M-V": {"on_each_member's_sign": {"agree": 4, "disagree": 0}, "on_each_pair's_order": {"agree": 6, "disagree": 0}, "mean_difference": 11.7, "mean_absolute_difference_as_percent_of_the_mean_size": 8.3, "mean_absolute_difference_in_changes_between_members_as_percent_of_their_mean_size": 19.3}, "r²SCAN-D4 against ωB97M-V": {"on_each_member's_sign": {"agree": 4, "disagree": 0}, "on_each_pair's_order": {"agree": 6, "disagree": 0}, "mean_difference": 6.27, "mean_absolute_difference_as_percent_of_the_mean_size": 4.4, "mean_absolute_difference_in_changes_between_members_as_percent_of_their_mean_size": 5.7}, "ωB97M(2) against ωB97M-V": {"on_each_member's_sign": {"agree": 4, "disagree": 0}, "on_each_pair's_order": {"agree": 6, "disagree": 0}, "mean_difference": 1.77, "mean_absolute_difference_as_percent_of_the_mean_size": 1.8, "mean_absolute_difference_in_changes_between_members_as_percent_of_their_mean_size": 6.6}, "CCSD(T) against ωB97M-V": {"on_each_member's_sign": {"agree": 4, "disagree": 0}, "on_each_pair's_order": {"agree": 6, "disagree": 0}, "mean_difference": 0.6, "mean_absolute_difference_as_percent_of_the_mean_size": 1.6, "mean_absolute_difference_in_changes_between_members_as_percent_of_their_mean_size": 7.0}}}]}